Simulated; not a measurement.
{"formula": "InAl3P4", "space_group": "P-43m", "property": "a dopant's or impurity's charge states, levels and formation energy", "of": {"defect": "interstitial Ni"}, "series": ["Guests between the atoms in InAl3P4 (P-43m)", "Ni between the atoms in different crystals"], "results": {"r²SCAN": {"method": {"name": "r²SCAN supercell at one k-point, searched from several starting structures in PBEsol, corrected for its size, and set against HSE06's band edges, with the energies of the states that are stable or nearly so from a larger supercell of 96 atoms", "program": "VASP 6.6.1 for the supercells and the alignment of the band edges, and our DFT code for the host's permittivities, gap in HSE06 and competing phases, with our own scripts for the search, the relaxations and the size correction", "known_error": "As it's run here, against 10 measured levels of interstitials (all in Si or Ge), this method was 0.08 eV off on average, or 7% of the gap (18% at worst), where guessing mid-gap is 27% off. Any that it didn't find in the gap (2) count as at its edge. That passed our mark. The tests of the method as it's run here weren't blind: the calculation, and our rules for which values count, were refined after results on those cases had been seen, though nothing was fitted to them. Formation energies were checked only for 8 interstitial 3d metals in Si, and were 0.43 eV (16%) from measured ones on average, and mostly too low.", "formation_energies": "They are VASP's, all raised by 0.03 eV, which is our DFT code's difference from it on single points at a charge of 0, each with its own elements. That is because VASP's PAW files here are lighter."}, "values": {"host_band_gap_in_HSE06_eV": 2.4, "stable_charges": [2, 1, 0], "transition_levels": [{"charges": "+2/+1", "above_valence_band_eV": 0.22, "below_conduction_band_eV": 2.18}, {"charges": "+1/0", "above_valence_band_eV": 0.82, "below_conduction_band_eV": 1.58}], "formation_energy_with_fermi_level_at_valence_band_top_eV": {"+3": 1.05, "+2": 0.44, "+1": 0.66, "0": 1.49, "-1": 4.3, "-2": 7.13}, "formation_energy_with_fermi_level_in_mid_gap_eV": 1.49, "growth_for_these_energies": {"favours_the_defect": "most", "chemical_potentials_from_elements_at_0_K_eV": {"Ni": -0.47}, "in_equilibrium_with": ["the phases into which the crystal would decompose, in its place", "solid Ni₂P from Alexandria", "solid NiAl from the Materials Project", "solid AlP from the Materials Project"]}, "unpaired_electrons": {"+2": 2, "+1": 1, "0": 0}, "capture_of_a_carrier": {"charge_before": 1, "captures": "electron", "zero_phonon_line_eV": 1.58, "relaxation_energy_eV": 0.15, "mean_phonon_energy_meV": 37, "huang_rhys_factor": 4.1, "classical_barrier_to_nonradiative_capture_eV": 3.34, "emission_peak_if_radiative_eV": 1.43, "emission_width_at_300_K_eV": 0.23}}, "bader_charges": {"method": "Bader's partition of r²SCAN's density in our DFT code, on VASP's structures and spins, in units of e. They are usually much smaller than formal charges.", "by_the_cell's_charge": {"+2": {"guest": 0.39, "nearest_neighbours": [{"element": "Al", "count": 1, "mean_charge": 2.21, "in_the_perfect_crystal": 2.2}, {"element": "P", "count": 4, "mean_charge": -1.79, "in_the_perfect_crystal": -1.89}]}, "+1": {"guest": 0.12, "nearest_neighbours": [{"element": "Al", "count": 3, "mean_charge": 2.21, "in_the_perfect_crystal": 2.2}, {"element": "P", "count": 4, "mean_charge": -1.84, "in_the_perfect_crystal": -1.89}]}, "0": {"guest": -0.14, "nearest_neighbours": [{"element": "Al", "count": 3, "mean_charge": 2.21, "in_the_perfect_crystal": 2.2}, {"element": "P", "count": 4, "mean_charge": -1.9, "in_the_perfect_crystal": -1.89}]}}}, "second_code": {"method": "Our DFT code repeated the stable states in r²SCAN as single points on VASP's structures and spins, with its own PAW files and its own energies of the elements. It then searched each for a lower electronic state, with the spin free and the atoms held. The structures, the band edges, any change in a larger supercell and any hydrogen-like estimate are taken from the first calculation, so those aren't checked.", "levels_above_valence_band": {"(+2/+1)": {"VASP_eV": 0.22, "dft_eV": 0.23, "difference_as_percent_of_the_gap": 0.5}, "(+1/0)": {"VASP_eV": 0.82, "dft_eV": 0.85, "difference_as_percent_of_the_gap": 1.2}}, "formation_energy_from_the_elements_in_mid_gap": {"VASP_eV": 0.98, "dft_eV": 1.01, "difference_as_percent": 2.9}, "search_by_charge": {"+2": "It found no state more than 0.05 eV lower.", "+1": "It found no state more than 0.05 eV lower.", "0": "It found no state more than 0.05 eV lower."}}, "g0w0": {"method": "Our DFT code ran G₀W₀ from r²SCAN, without spin–orbit coupling, on the host's own cell, with a k-mesh of 3×3×3, and on the defect's closed shells, with the supercell's 48 sites and one k-point. A closed shell's quasiparticle gives the level with the atoms held, and our own code corrects that for the cell's size, taking its charge as a point. VASP's energy of the relaxation that follows is added where an electron leaves, and subtracted where one arrives. A level that takes several electrons at once is the mean of its steps. These levels weren't converged in the cell's size or checked against measurements, and a d or f level can depend strongly on the functional from which G₀W₀ starts.", "host's_gap_eV": 2.68, "levels": {"(+1/0)": {"r²SCAN's_level_as_percent_of_HSE06's_gap": 34, "G₀W₀'s_level_above_its_valence_band_eV": 1.04, "as_percent_of_its_gap": 39, "steps": [{"from_charge": 0, "to_charge": 1, "G₀W₀'s_level_with_the_atoms_held_eV": 0.81, "r²SCAN's_relaxation_energy_eV": 0.17, "change_in_a_larger_supercell_eV": 0.06}]}}}}, "HSE06": {"method": {"name": "HSE06 supercell at one k-point, with the atoms relaxed from where r²SCAN left them after a search in PBEsol, and also from where the other hybrid did, and corrected for its size, with r²SCAN's changes of energy in a larger supercell of 96 atoms", "program": "Our DFT code, after the semilocal runs in VASP 6.6.1, with our own scripts for the search, the relaxations and the size correction", "known_error": "As it's run here, against 9 measured levels of interstitials (all in Si or Ge), this method was 0.13 eV off on average, or 12% of the gap (28% at worst), where guessing mid-gap is 26% off. Any that it didn't find in the gap (2) count as at its edge. That missed our pass mark, since it lacked over a fifth of the levels. It gave no value for 1 more. The tests of the method as it's run here weren't blind: the calculation, and our rules for which values count, were refined after results on those cases had been seen, though nothing was fitted to them."}, "values": {"host_band_gap_eV": 2.4, "stable_charges": [2, 1, 0], "transition_levels": [{"charges": "+2/+1", "above_valence_band_eV": 0.02, "below_conduction_band_eV": 2.38}, {"charges": "+1/0", "above_valence_band_eV": 1.18, "below_conduction_band_eV": 1.23}]}}, "DD-RSH-CAM": {"method": {"name": "DD-RSH-CAM supercell at one k-point, with the atoms relaxed from where r²SCAN left them after a search in PBEsol, and also from where the other hybrid did, and corrected for its size, with r²SCAN's changes of energy in a larger supercell of 96 atoms", "program": "Our DFT code, after the semilocal runs in VASP 6.6.1, with our own scripts for the search, the relaxations and the size correction", "known_error": "As it's run here, against 9 measured levels of interstitials (all in Si or Ge), this method was 0.23 eV off on average, or 20% of the gap (54% at worst), and mostly too high, where guessing mid-gap is 26% off. Any that it didn't find in the gap (2) count as at its edge. That missed our pass mark, since it lacked over a fifth of the levels. It gave no value for 1 more. The tests of the method as it's run here weren't blind: the calculation, and our rules for which values count, were refined after results on those cases had been seen, though nothing was fitted to them."}, "values": {"host_band_gap_eV": 2.55, "stable_charges": [2, 1, 0], "further_charges_may_be_stable": true, "transition_levels": [{"charges": "+2/+1", "above_valence_band_eV": 0.84, "below_conduction_band_eV": 1.71}, {"charges": "+1/0", "above_valence_band_eV": null, "below_conduction_band_eV": null}], "capture_of_a_carrier": {"charge_before": 2, "captures": "electron", "zero_phonon_line_eV": 1.71, "relaxation_energy_eV": 0.17, "mean_phonon_energy_meV": 38, "huang_rhys_factor": 4.5, "classical_barrier_to_nonradiative_capture_eV": 3.47, "emission_peak_if_radiative_eV": 1.54, "emission_width_at_300_K_eV": 0.24}}}}, "formation_energy_from_the_elements_in_mid_gap": {"about": "The guest comes from its element at 0 K, and any atom that it replaces returns to its own, so no compound limits their chemical potentials. The Fermi level is in the middle of HSE06's gap, and each method has its own lowest charge there. The elements have r²SCAN's structures and magnetic orders in each method, but for weak moments and moves worth under 0.05 eV, and any change that r²SCAN found in a larger supercell is added in each. Unless it's noted otherwise, the r²SCAN and rev-vdW-DF2 values are VASP's, shifted by our DFT code's difference from it on single points in r²SCAN. The HSE06 value comes from the same code and supercells as its levels, with no dispersion forces. The rev-vdW-DF2 value comes from single points in VASP on r²SCAN's structures and spins, at each charge within 0.5 eV of the lowest in r²SCAN. HSE06's and rev-vdW-DF2's formation energies haven't been checked against measurements. HSE06's value rests on elemental Ni, and a hybrid is poorly suited to a magnetic metal.", "r²SCAN": {"program": "VASP, shifted towards our DFT code", "charge": 0, "energy_eV": 1.01}, "HSE06": {"program": "our DFT code", "charge": 0, "energy_eV": 0.82, "by_charge_with_fermi_level_at_valence_band_top_eV": {"+2": -0.38, "+1": -0.36, "0": 0.82}}, "rev-vdW-DF2": {"program": "VASP, shifted towards our DFT code", "charge": 0, "energy_eV": 0.96}, "agreement": {"on_the_sign": "they agree", "spread_eV": 0.19, "spread_as_percent_of_the_mean_size": 20}}, "explaining_quantities": {"about": "These are for the first supercell, and the charges that came out stable, except those whose energy is only an estimate. Each functional relaxes from the last one's structure, and stops once it's predicted to gain under 8 meV more (16 in r²SCAN, after its first step), so distances may be a few hundredths of an Å off its own minimum, or still the last one's. One k-point can split bonds that should be equal, by as much as 6% for a soft centre in a narrow gap, and so a splitting of that size doesn't show a real distortion. A guest's move off its site may be false too. Orbitals are Kohn–Sham ones at the supercell's one k-point, which misses the band edges, and count from that functional's own valence-band top with no correction for the cell's charge, so they aren't transition levels. The nearest atoms needn't all be bonded.", "host_band_edges_on_r²SCAN's_structure_with_the_mean_potentials_aligned": {"r²SCAN": {"valence_band_top_eV": 0.0, "conduction_band_bottom_eV": 2.06}, "HSE06": {"valence_band_top_eV": -0.28, "conduction_band_bottom_eV": 2.12}}, "host_static_permittivity_in_r²SCAN_principal_values": [10.2, 10.2, 10.2], "r²SCAN": {"moments_and_shares": "within VASP's atomic spheres", "by_charge": {"+2": {"nearest_atoms_Å": {"P": [2.3, 2.31, 2.33, 2.34], "Al": [2.79, 2.84, 2.87]}, "largest_move_of_a_host_atom_Å": 0.12, "the_cell's_moment_μB": 2, "moment_on_the_guest_μB": 1.06, "highest_filled_orbital": {"eV": -0.33, "percent_on_the_guest": 40}, "lowest_empty_orbital": {"eV": 0.28, "percent_on_the_guest": 66}}, "+1": {"no_atom_moved_in_this_functional": true, "nearest_atoms_Å": {"P": [2.25, 2.27, 2.28, 2.63], "Al": [2.6, 2.62, 2.65]}, "largest_move_of_a_host_atom_Å": 0.11, "the_cell's_moment_μB": 1, "moment_on_the_guest_μB": 0.65, "highest_filled_orbital": {"eV": 0.04, "percent_on_the_guest": 69}, "lowest_empty_orbital": {"eV": 0.64, "percent_on_the_guest": 73}}, "0": {"no_atom_moved_in_this_functional": true, "nearest_atoms_Å": {"P": [2.28, 2.29, 2.29, 2.64], "Al": [2.56, 2.57, 2.57]}, "largest_move_of_a_host_atom_Å": 0.08, "the_cell's_moment_μB": 0, "highest_filled_orbital": {"eV": 0.6, "percent_on_the_guest": 74}, "lowest_empty_orbital": {"eV": 2.4, "percent_on_the_guest": 16}}}}, "HSE06": {"moments_and_shares": "Hirshfeld's and Voronoi's, in our DFT code", "by_charge": {"+2": {"nearest_atoms_Å": {"P": [2.31, 2.32, 2.35, 2.35], "Al": [2.81, 2.85, 2.88]}, "largest_move_of_a_host_atom_Å": 0.12, "the_cell's_moment_μB": 2, "moment_on_the_guest_μB": 1.32, "highest_filled_orbital": {"eV": -0.53, "percent_on_the_guest": 1}, "lowest_empty_orbital": {"eV": 1.02, "percent_on_the_guest": 52}}, "+1": {"nearest_atoms_Å": {"P": [2.27, 2.3, 2.31, 2.65], "Al": [2.63, 2.64, 2.66]}, "largest_move_of_a_host_atom_Å": 0.12, "the_cell's_moment_μB": 1, "moment_on_the_guest_μB": 0.83, "highest_filled_orbital": {"eV": -0.31, "percent_on_the_guest": 18}, "lowest_empty_orbital": {"eV": 2.09, "percent_on_the_guest": 53}}, "0": {"nearest_atoms_Å": {"P": [2.28, 2.29, 2.29, 2.66], "Al": [2.56, 2.56, 2.57]}, "largest_move_of_a_host_atom_Å": 0.07, "the_cell's_moment_μB": 0, "highest_filled_orbital": {"eV": 0.36, "percent_on_the_guest": 44}, "lowest_empty_orbital": {"eV": 2.79, "percent_on_the_guest": 5}}}}, "DD-RSH-CAM": {"moments_and_shares": "Hirshfeld's and Voronoi's, in our DFT code", "by_charge": {"+2": {"nearest_atoms_Å": {"P": [2.35, 2.37, 2.39, 2.4], "Al": [2.84, 2.87, 2.89, 2.9, 2.9, 2.92]}, "largest_move_of_a_host_atom_Å": 0.14, "the_cell's_moment_μB": 2, "moment_on_the_guest_μB": 1.76, "highest_filled_orbital": {"eV": -0.56, "percent_on_the_guest": 0}, "lowest_empty_orbital": {"eV": 2.4, "percent_on_the_guest": 34}}, "+1": {"nearest_atoms_Å": {"P": [2.36, 2.37, 2.38, 2.41], "Al": [2.79, 2.8, 2.81, 2.87, 2.89, 2.89]}, "largest_move_of_a_host_atom_Å": 0.12, "the_cell's_moment_μB": 1, "moment_on_the_guest_μB": 0.98, "highest_filled_orbital": {"eV": -0.35, "percent_on_the_guest": 15}, "lowest_empty_orbital": {"eV": 2.84, "percent_on_the_guest": 5}}}}}, "structure": {"host": {"relaxed_in": "r²SCAN", "relaxed_by": "our DFT code", "cell": {"a": 5.579}, "sites": [["In", "1a", 0, 0, 0], ["Al", "3c", 0, 0.5, 0.5], ["P", "4e", 0.261, 0.261, 0.261]], "starting_structure": "an ordered model of a disordered alloy, made by putting other elements into a structure from the Materials Project or the Crystallography Open Database and relaxing it with the learned potential PET-OMat"}, "defect_in_r²SCAN": {"supercell_vectors_Å": [[-5.579, -5.579, 5.579], [-5.579, 5.579, 5.579], [-5.579, 0.0, -11.159]], "the_16_nearest_atoms_from_the_guest_by_charge_Å": {"+2": [["P", 1.36, 1.26, -1.37], ["P", -1.37, 1.29, 1.34], ["P", 1.35, -1.4, 1.3], ["P", -1.31, -1.4, -1.35], ["Al", 0.02, 2.79, -0.03], ["Al", 0.02, -0.07, 2.84], ["Al", -2.87, -0.08, -0.04], ["Al", 0.0, -0.07, -2.91], ["Al", 2.92, -0.07, -0.01], ["Al", 0.01, -2.95, -0.03], ["P", 1.36, 4.17, 1.32], ["P", -1.33, 4.17, -1.38], ["P", 1.36, 1.27, 4.22], ["P", -4.24, 1.27, -1.38], ["P", -1.33, -1.42, 4.24], ["P", 4.29, 1.28, 1.32]], "+1": [["P", -1.6, -1.12, -1.12], ["P", 1.14, -1.12, 1.61], ["P", 1.15, 1.61, -1.13], ["Al", -0.16, -2.59, 0.21], ["Al", -0.17, 0.23, -2.6], ["P", -1.51, 1.52, 1.52], ["Al", 2.63, 0.22, 0.21], ["Al", -3.05, 0.23, 0.23], ["Al", -0.2, 3.05, 0.22], ["Al", -0.19, 0.23, 3.06], ["P", 1.15, -4.03, -1.14], ["P", 1.15, -1.11, -4.03], ["P", 4.06, -1.11, -1.13], ["In", 2.61, -2.57, -2.58], ["P", -1.51, -4.03, 1.53], ["P", -1.53, 1.56, -4.02]], "0": [["P", 1.13, 1.62, -1.13], ["P", -1.63, -1.14, -1.13], ["P", 1.13, -1.14, 1.63], ["Al", -0.22, 0.21, -2.54], ["Al", 2.55, 0.21, 0.23], ["Al", -0.21, -2.55, 0.22], ["P", -1.52, 1.52, 1.53], ["Al", -0.22, 3.03, 0.22], ["Al", -3.04, 0.21, 0.22], ["Al", -0.21, 0.21, 3.05], ["P", 4.01, -1.12, -1.1], ["P", 1.11, -1.12, -4.01], ["P", 1.11, -4.02, -1.11], ["In", 2.58, -2.59, -2.57], ["P", -1.55, 1.55, -4.0], ["P", 4.01, 1.55, 1.56]]}}}, "notes": {"on all the methods": ["Charges from +4 to −2 were calculated, in a supercell of 48 atoms whose images lie 9.7 Å apart. There, at one mean-value k-point, away from Γ, VASP relaxed 156 defect structures with PBEsol, and then, with r²SCAN, the best at each charge that the defect held. A relaxation stops, often at its first step in the second functional, once it is predicted to gain under 4 meV more in the first or 8 meV in the second (16 after its first step), and that gain is counted. One that runs out of steps may have up to 50 meV left. The size correction (after Kumagai and Oba) uses a static permittivity of 10.2. Of the structures in PBEsol, 96 began from random places, at charges of +2, +1, 0 and −1, and 16 of these came to no usable end. An earlier best structure at each such charge was also relaxed further in PBEsol, towards a tolerance of 0.2 meV. Where PBEsol left other forms near the best there, the lowest few were relaxed in r²SCAN too. Last, nine in PBEsol began from the best structure of a nearby charge. That stage found no clearly lower state that is counted. Since the first supercell's size can decide between close structures, four more of them, at charges of +2 and 0, were relaxed in r²SCAN in a larger one too. No clearly lower state came of that.", "Only its likeliest places and some random ones were calculated, so a lower one may have been missed.", "A guest that takes a host atom's site, and leaves that atom between the others, can count as this defect too, but the search often misses such forms. The values aren't compared with those of the two as separate defects, which may cost less.", "Only the nearest neighbours are listed, so longer bonds may be left out.", "Every value leaves out spin–orbit coupling, which in r²SCAN narrows the host's gap by 0.04 eV (2%).", "The host was relaxed with its symmetry kept. On a coarser k-mesh that both codes took, VASP's gap with the supercell's PAW files differs from our DFT code's in HSE06 by +0.001 eV (+0.1%), and in DD-RSH-CAM by +0.004 eV (+0.1%).", "DD-RSH-CAM's share of exact exchange comes from the electronic permittivity in r²SCAN, and wasn't made self-consistent.", "The search can still miss a lower structure. In 91 settled defects of a random sample, twelve further random starting structures at each charge that they held lowered the least energy at some Fermi level by over 0.1 eV in 11, in r²SCAN's first supercell. The median of those falls was 0.4 eV (17% of the gap), and the largest 1.9 eV. Counting unstable charges too, 27 of 424 states fell by over 0.1 eV. This record's search had one more round than was tested there, and how often that still misses a structure wasn't measured.", "To scale any error here, 0.1 eV is 4.2% of this crystal's gap in HSE06. The tests and other runs of ours that the methods' notes cite mostly used earlier builds of the programs."], "on r²SCAN": ["Aligned by the mean electrostatic potential, HSE06's valence-band top lies 0.28 eV below r²SCAN's, and its conduction-band bottom 0.06 eV above r²SCAN's, whose gap is 2.06 eV with the supercell's settings. Unless it is said below, a deep level stays put while those edges move, so its depth changes by that edge's shift.", "With r²SCAN, VASP also relaxed the states that are stable or nearly so in a larger supercell, of 96 atoms whose images lie 13.7 Å apart, and corrected them likewise. That changed their energies by −0.12 eV at +2, −0.03 eV at +1 and +0.03 eV at 0. The results include those changes, while the structures and the relaxation that follows a capture are the first cell's. Any other charge takes the change of the nearest one that was repeated. Counting from the valence-band top, the first cell alone gave (+2/+1) at 0.13 eV; (+1/0) at 0.76 eV.", "No negative state was found to be stable in the gap (though the crossing (0/−1) lies only 0.41 eV inside the conduction band).", "At a charge of +2, with two unpaired electrons and 69% of the atoms' spin on one Ni, it has 4 P at 2.30 to 2.34 Å and 1 Al at 2.79 Å. At a charge of +1, with one unpaired electron and 77% of the atoms' spin on one Ni, it has 4 P at 2.25 to 2.63 Å and 3 Al at 2.60 to 2.65 Å. At a charge of 0, it has 4 P at 2.28 to 2.64 Å and 3 Al at 2.57 Å.", "These energies put the crystal 12 meV per atom above its competing phases of other formulas, which is within the functional's error, so it is taken as level with them, which narrows the chemical potentials' range or fixes them. From its element at 0 K, whatever else that would form, it costs 0.47 eV less.", "At a charge of +1 the defect can capture an electron from the conduction-band bottom, which frees 1.58 eV. The atoms then move, by 1.1 amu^½ Å in mass-weighted distance, and give 0.15 eV to phonons, so the emission peaks at 1.43 eV. Of that relaxation, 0.05 eV is the correction for the cell's size, mostly for the ions' polarisation beyond it. The motion and its forces are only those within the cell. By the forces that set off that motion, the phonons' mean energy is 37 meV, and so the Huang–Rhys factor is 4.1. That makes the band 0.18 eV wide at half its height in the cold, and 0.23 eV at 300 K. The two states' parabolas cross 3.3 eV up, which is the classical barrier to capture without light. Any error in HSE06's gap passes into these energies. Stiff modes rule the phonons' mean energy, so the Huang–Rhys factor is a lower bound. This isn't the light of a transition within Ni's own d or f shells, which wasn't calculated. In our tests of an earlier version of this method in GaN, emission peaks were 0.15 to 0.9 eV too low, or 4 to 26% of its gap.", "Where Ni has a partly filled d or f shell, its levels are less sure, since r²SCAN misplaces such a shell. That near the valence-band top, and at so high a charge, (+2/+1) may not lie in the gap at all, given the error of the correction for the cell's size.", "With the Fermi level at the valence-band top, the formation energy is 2.67 eV at a charge of +4. By these runs that charge is never stable, and in a larger cell the defect may not keep it.", "At a charge of +3 and −1, where it isn't stable, the last carriers may be the band's own, which only so small a cell holds near the defect. The size correction reaches 1.8 eV in the first supercell, so the energy at a charge of +3 is less sure. The level (+2/+1) lies inside r²SCAN's own valence band, and would leave the gap if it moved with that edge to HSE06's. HSE06 often makes so wide a gap too narrow, by a few tenths of an eV or, in the widest, by over 2 eV, so levels may lie further from one edge or both than is given, and one just inside the true gap may be missed. The edges' error also passes into the formation energies of charged states, and of those with a shallow or localised carrier.", "The chemical potentials rest on energies at 0 K in r²SCAN, by our DFT code, of the elements, the host and any competing phases, each relaxed within its symmetry and searched for lower magnetic states in small cells. Those phases were picked from lists of known and predicted crystals by earlier calculations and learned potentials' estimates, so one may have been missed. Unmeasured cells that seem to be only the host with a little of the guest weren't counted."], "on HSE06": ["Our DFT code then relaxed the perfect cell and eight of the defect's structures in HSE06, on the same lattice. The perfect cell's atoms moved by up to 0.01 Å, which gained 0.00 eV, and the defect's structures were given the same moves beforehand. The valence-band top and the gap of 2.40 eV are HSE06's by our DFT code for the crystal's own cell, whose atoms were relaxed likewise, but on a k-mesh and with its symmetry kept. That hardly changed the gap.", "At each structure's end our DFT code searched for a lower electronic state, with the net spin free. The atoms were held in that search, so it can miss a state that is lower only once they have moved. For the states that count it found none more than 0.03 eV lower.", "At a charge of +1 the defect was also relaxed from the structure and spin that it has in DD-RSH-CAM, which gave no clearly lower state that it holds tightly.", "With r²SCAN, VASP also relaxed the states that are stable or nearly so in a larger supercell, of 96 atoms whose images lie 13.7 Å apart, and corrected them likewise. That changed their energies by −0.12 eV at +2, −0.03 eV at +1 and +0.03 eV at 0. HSE06 wasn't run in that cell, and its energies at those charges are given the same changes. Any other charge takes the change of the nearest one that was repeated.", "No negative state was found to be stable in the gap (though the crossing (0/−2) lies only 0.44 eV inside the conduction band).", "Counting from the valence-band top, the study from r²SCAN's energies, in the same gap, has (+2/+1) at 0.22 eV; (+1/0) at 0.82 eV.", "At a charge of +2, with two unpaired electrons and 66% of the atoms' spin on one Ni, it has 4 P at 2.31 to 2.35 Å and 1 Al at 2.81 Å. At a charge of +1, with one unpaired electron and 82% of the atoms' spin on one Ni, it has 4 P at 2.27 to 2.65 Å and 3 Al at 2.63 to 2.66 Å. At a charge of 0, it has 4 P at 2.28 to 2.66 Å and 3 Al at 2.56 Å.", "In HSE06 some of the charge is in a band at a charge of −1, so that state is left out.", "The defect's own relaxation in HSE06 gained 0.17 eV at +4, 0.01 eV at +3, 0.01 eV at +2, 0.03 eV at +1, 0.01 eV at 0 and 0.02 eV at −2.", "Of that relaxation, 0.06 eV is the correction for the cell's size, mostly for the ions' polarisation beyond it. The motion and its forces are only those within the cell. By the forces that set off that motion, the phonons' mean energy is 37 meV, and so the Huang–Rhys factor is 4.9. That makes the band 0.19 eV wide at half its height in the cold, and 0.25 eV at 300 K. The two states' parabolas cross 1.5 eV up, which is the classical barrier to capture without light. Any error in HSE06's gap passes into these energies. Stiff modes rule the phonons' mean energy, so the Huang–Rhys factor is a lower bound. This isn't the light of a transition within Ni's own d or f shells, which wasn't calculated. This hybrid's light, as it's calculated here, wasn't checked against measurement.", "Where Ni has a partly filled d or f shell, its levels are less sure, since its starting structures and spins come from semilocal functionals, and a hybrid too can misplace such a shell. That near the valence-band top, and at so high a charge, (+2/+1) may not lie in the gap at all, given the error of the correction for the cell's size.", "HSE06 often makes so wide a gap too narrow, by a few tenths of an eV or, in the widest, by over 2 eV, so levels may lie further from one edge or both than is given, and one just inside the true gap may be missed."], "on DD-RSH-CAM": ["Our DFT code then relaxed the perfect cell and eight of the defect's structures in DD-RSH-CAM, on the same lattice. The perfect cell's atoms hardly moved. The valence-band top and the gap of 2.55 eV are DD-RSH-CAM's by our DFT code for the crystal's own cell, whose atoms were relaxed likewise, but on a k-mesh and with its symmetry kept. That hardly changed the gap. DD-RSH-CAM's share of exact exchange falls from 100% at short range to 13% at long range, which is the inverse of the crystal's electronic permittivity, and is half way between at 0.4 Å.", "At each structure's end our DFT code searched for a lower electronic state, with the net spin free. The atoms were held in that search, so it can miss a state that is lower only once they have moved. At a charge of 0 it found a state 0.14 eV lower, with a net moment of 0.0 μB, which isn't counted, since a carrier is in a band or a wide orbital there, which gains too much by exchange with itself in so small a cell.", "At a charge of +1 the defect was also relaxed from the structure and spin that it has in HSE06, which gave no clearly lower state that it holds tightly.", "With r²SCAN, VASP also relaxed the states that are stable or nearly so in a larger supercell, of 96 atoms whose images lie 13.7 Å apart, and corrected them likewise. That changed their energies by −0.12 eV at +2, −0.03 eV at +1 and +0.03 eV at 0. DD-RSH-CAM wasn't run in that cell, and its energies at those charges are given the same changes. Any other charge takes the change of the nearest one that was repeated.", "As the Fermi level rises through the gap, the defect's charge goes from +2 to +1, then 0. (+2/+1) lies 0.84 eV above the valence-band top and 1.71 eV below the conduction-band bottom. (+1/0) isn't settled: at a charge of 0, a further electron may well be held like the one before it, but this method can't show by how much. It isn't known whether the defect can turn negative.", "Counting from the valence-band top, the study from r²SCAN's energies, in HSE06's gap of 2.4 eV, has (+2/+1) at 0.22 eV; (+1/0) at 0.82 eV. That puts (+2/+1) 2.18 eV and (+1/0) 1.58 eV below HSE06's conduction-band bottom.", "At a charge of +2, with two unpaired electrons and 88% of the atoms' spin on one Ni, it has 4 P at 2.35 to 2.40 Å and 1 Al at 2.84 Å. At a charge of +1, with one unpaired electron and 95% of the atoms' spin on one Ni, it has 4 P at 2.36 to 2.41 Å and 4 Al at 2.79 to 2.87 Å.", "In DD-RSH-CAM some of the charge is in a band at a charge of +4, +3 and −1, so those are left out.", "The defect's own relaxation in DD-RSH-CAM gained 0.10 eV at +2, 0.18 eV at +1, 0.01 eV at 0 and 0.03 eV at −2.", "At a charge of +2 the defect can capture an electron from the conduction-band bottom, which frees 1.71 eV. The atoms then move, by 1.6 amu^½ Å in mass-weighted distance, and give 0.17 eV to phonons, so the emission peaks at 1.54 eV. Of that relaxation, 0.05 eV is the correction for the cell's size, mostly for the ions' polarisation beyond it. The motion and its forces are only those within the cell. By the forces that set off that motion, the phonons' mean energy is 38 meV, and so the Huang–Rhys factor is 4.5. That makes the band 0.19 eV wide at half its height in the cold, and 0.24 eV at 300 K. The two states' parabolas cross 3.5 eV up, which is the classical barrier to capture without light. Any error in DD-RSH-CAM's gap passes into these energies. Stiff modes rule the phonons' mean energy, so the Huang–Rhys factor is a lower bound. This isn't the light of a transition within Ni's own d or f shells, which wasn't calculated. This hybrid's light, as it's calculated here, wasn't checked against measurement.", "Where Ni has a partly filled d or f shell, its levels are less sure, since its starting structures and spins come from semilocal functionals, and a hybrid too can misplace such a shell.", "These further numbers aren't settled. By DD-RSH-CAM's own states, at +4, +3, +2, +1, 0, −1 and −2, (+1/0) lies 0.22 eV inside the conduction band."]}, "run_times": ["HSE06 single point, with a search for lower states, in our DFT code, 2 runs (48 to 49 atoms): 113 to 131 s each on 8 vCPUs (Intel Xeon).", "HSE06 relaxation, with a search for lower states, in our DFT code, 9 runs (48 to 49 atoms): 115 to 521 s each on 8 vCPUs (AMD EPYC, Intel Xeon).", "HSE06 band edges of the host in our DFT code, 2 runs (8 atoms): 6 to 10 s each on 16 vCPUs (AMD EPYC, Intel Xeon).", "HSE06 relaxation of the host's own cell in our DFT code (8 atoms): 13 s on 8 vCPUs (AMD EPYC).", "DD-RSH-CAM single point, with a search for lower states, in our DFT code, 2 runs (48 to 49 atoms): 297 to 2,194 s each on 8 vCPUs (AMD EPYC, Intel Xeon).", "DD-RSH-CAM relaxation, with a search for lower states, in our DFT code, 9 runs (48 to 49 atoms): 64 to 5,919 s each on 8 vCPUs (AMD EPYC, Intel Xeon).", "DD-RSH-CAM band edges of the host in our DFT code, 2 runs (8 atoms): 11 to 21 s each on 16 vCPUs (Intel Xeon).", "DD-RSH-CAM relaxation of the host's own cell in our DFT code (8 atoms): 36 s on 8 vCPUs (Intel Xeon).", "HSE06 single point of a reference in our DFT code (1 atoms): 94 s on 8 vCPUs (AMD EPYC).", "r²SCAN single point, with a search for lower states, in our DFT code, 4 runs (48 to 49 atoms): 51 to 223 s each on 8 vCPUs (Intel Xeon).", "r²SCAN single point of a reference in our DFT code (1 atoms): 4 s on 8 vCPUs (AMD EPYC).", "G₀W₀ of the host in our DFT code (8 atoms): 19 s on 16 vCPUs (Intel Xeon).", "G₀W₀ of a doped supercell in our DFT code (49 atoms): 61 s on 16 vCPUs (AMD EPYC)."]}